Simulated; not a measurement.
{"formula": "BaSr3I8", "space_group": "R-3m", "property": "orbital make-up of the electronic states", "method": {"name": "r²SCAN+rVV10, with Löwdin's projections of the states", "program": "our DFT code", "known_error": "In our tests on 61 crystals, our DFT code and VASP agreed within 0.05 eV on a centre and 1 point on a share nine times in ten, but another choice of orbitals often changes a share by 10 to 60% of itself, and typically moves a centre by 0.1 eV, or by 0.3 for an early metal's d and 0.7 for a metal's p."}, "notes": ["Our DFT code projects the states on free atoms' orbitals, made orthogonal by Löwdin's method, and our own script averages over energy, so counts and shares are approximate.", "A shell's centre is the mean energy of the middle 80% of its filled states, over all its element's atoms, and its marks are the means around their 10% and 90% points. Its count includes its share of the bonds, so a formally empty shell has one too.", "Energies are from the valence-band top, and states are counted down to −17 eV. A shell may have gaps between its marks, so its centre is a mean and needn't be a level. Weight in a distant band can pull a mark far out, and the centre too.", "The shares of the highest filled and the lowest empty state are means over any states that are degenerate with them. Those within 0.3 eV can differ, since a flatter band nearby can outweigh that state.", "The rest of the states lies in shells that aren't named, such as most elements' outer s, or in no orbital, as between the atoms. Most metals' empty p shells aren't projected on, so their neighbours' counts and shares take in part of that weight.", "The empty d shells of Ba and Sr are projected on for the shares, and not for the counts.", "The d shells of Ba and Sr are wide enough to take in part of the neighbours' states, so their weight in the filled states can be too high.", "These states are calculated without spin–orbit coupling, which would split Ba 5p and I 5p.", "The remaining notes are on the crystal's structure and ground state.", "The gap of a halide in r²SCAN+rVV10 is typically 25 to 35% too narrow, by our tests.", "With spin–orbit coupling a gap in r²SCAN+rVV10 is usually too narrow, so it needn't be nearer the real one than the gap without."], "values": {"filled_shells": {"Ba 5p": {"electrons_per_atom": 6.0, "centre_eV": -12.12, "lower_mark_eV": -12.3, "upper_mark_eV": -11.0}, "I 5p": {"electrons_per_atom": 5.7, "centre_eV": -1.17, "lower_mark_eV": -1.9, "upper_mark_eV": -0.5}}, "shares_within_0.3_eV_of_the_valence_band_top_percent": {"I 5p": 97, "Sr 4d": 1, "the rest": 1}, "shares_within_0.3_eV_of_the_conduction_band_bottom_percent": {"Sr 4d": 50, "Ba 5d": 34, "I 5p": 6, "the rest": 11}, "shares_of_the_highest_filled_state_percent": {"I 5p": 99, "the rest": 1}, "shares_of_the_lowest_empty_state_percent": {"Sr 4d": 55, "Ba 5d": 31, "I 5p": 4, "the rest": 10}}, "structure": {"cell": {"a": 9.732, "c": 20.56}, "sites": [["Ba", "3a", 0, 0, 0], ["Sr", "9e", 0.5, 0, 0], ["I", "6c", 0, 0, 0.2473], ["I", "18h", 0.1599, 0.8401, 0.5799]], "relaxed_in": "r²SCAN+rVV10", "starting_structure": "a calculated one from the Alexandria database"}, "ground_state": {"method": "r²SCAN+rVV10", "program": "our DFT code", "energy_above_hull_meV_per_atom": 40, "magnetic_order": "none"}, "notes_on_the_results": {"notes": ["The highest energy at which Ba 5p holds most of the states is −12.21 eV, and the next band begins 0.60 eV above that.", "The remaining notes are on the crystal's structure and ground state.", "The crystal's relaxation began in space group C2/m with 12 atoms in the primitive cell, and ended within 0.03 Å of the higher symmetry of space group R-3m."]}, "run_times": {"this_property": ["Our DFT code, r²SCAN+rVV10 single point with density of states, 2 runs (12 atoms, 4×4×4 k-mesh, 7×7×7 k-mesh for the density of states): 81 to 97 s each on 16 vCPUs (Intel Xeon).", "Of these, the runs added for the analysis of the shells (methods run: r²SCAN+rVV10) used 22 vCPU-minutes.", "Of these, the runs added for the analysis of the band edges (methods run: r²SCAN+rVV10) used 26 vCPU-minutes.", "A calculation may also rest on runs that weren't added for it."]}}